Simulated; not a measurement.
{"formula": "CuInS2", "space_group": "P-4m2", "property": "point defect", "of": {"defect": "S vacancy"}, "method": {"name": "HSE06 supercell at one k-point, with the atoms relaxed from where r²SCAN left them after a search in PBEsol, and corrected for its size, with r²SCAN's changes of energy in a larger supercell of 96 atoms", "program": "VASP 6.6.1, with our DFT code for the band gap and the permittivities, and pydefect 0.10.1 for the correction", "known_error": "Seven anion vacancies' levels were 0.5 eV from measured ones on average; those tests had no larger supercell and no relaxation in the hybrid."}, "notes": ["The remaining notes are on the crystal's structure and ground state.", "r²SCAN puts Cu's and Ag's filled d levels too high, so such a compound's gap is typically 0.6 to 1.1 eV too narrow, and can close."], "caution": "Some of these results are doubtful; see the notes after them.", "structure": {"cell": {"a": 3.932, "c": 5.49}, "sites": [["Cu", "1a", 0, 0, 0], ["In", "1c", 0.5, 0.5, 0.5], ["S", "2g", 0, 0.5, 0.2222]], "relaxed_in": "r²SCAN", "starting_structure": "a calculated one from the Open Quantum Materials Database"}, "values": {"host_band_gap_eV": 1.19, "stable_charges": [0], "transition_levels": []}, "ground_state": {"method": "r²SCAN", "program": "our DFT code", "energy_above_hull_meV_per_atom": 0, "magnetic_order": "none"}, "notes_on_the_results": {"notes": ["Charges from +2 to −2 were calculated, in a supercell of 48 atoms whose images lie 10.4 Å apart. There, at one mean-value k-point, away from Γ, VASP relaxed twelve defect structures with PBEsol, and then, with r²SCAN, the best at each charge that the defect held. A relaxation stops, often at its first step in the second functional, once it is predicted to gain under 4 meV more in the first or 8 meV in the second, and that gain is counted. One that runs out of steps may have up to 50 meV left. The size correction (after Kumagai and Oba) uses a static permittivity of 11.7 to 12.3 by axis. Across a direct gap of only 0.32 eV that permittivity may be too large, and so the correction too small.", "VASP then relaxed the perfect cell and three of the defect's structures in HSE06, on the same lattice. The perfect cell's atoms moved by up to 0.04 Å, which gained 0.12 eV, and the defect's structures were given the same moves beforehand. The valence-band top is the perfect cell's highest level, moved by r²SCAN's step from its k-point to the true top. The gap of 1.19 eV is HSE06's by our DFT code on r²SCAN's structure, plus the 0.07 eV by which relaxing widened it at the cell's k-point.", "With r²SCAN, VASP also relaxed the states that are stable or nearly so in a larger supercell, of 96 atoms whose images lie 13.5 Å apart, and corrected them likewise. That changed their energies by +0.01 eV at 0. HSE06 wasn't run in that cell, and its energies at those charges are given the same changes.", "The defect is neutral at every Fermi level, with no level found in the gap. No positive state was found to be stable in the gap. No negative state was found to be stable in the gap (though the crossing (0/−1) lies only 0.43 eV inside the conduction band).", "Counting from the valence-band top, the study from r²SCAN's energies, in HSE06's gap of 1.12 eV on r²SCAN's structure, has no level in the gap.", "At a charge of 0, its 2 nearest Cu (at first 2.33 Å away) move about 0.55 Å outwards, and its 2 nearest In (at first 2.47 Å away) move about 0.4 Å inwards.", "The defect's own relaxation in HSE06 gained 0.01 eV at 0, 0.02 eV at −1 and 0.03 eV at −2.", "Another form of this crystal is 1 meV per atom lower, so this one may be unstable to a distortion that this supercell can't hold."]}, "run_times": {"this_property": ["Our DFT code, r²SCAN single point (4 atoms, 96 k-points): 11 s on 4 vCPUs (AMD EPYC 7R43).", "Our DFT code, HSE06 single point with band energies (4 atoms, 245 k-points, bands at 4 k-points): 37 s on 16 vCPUs (AMD EPYC).", "Our DFT code, r²SCAN single point with band energies (4 atoms, 216 k-points, bands at 4 k-points): 7 s on 4 vCPUs (AMD EPYC).", "Our DFT code, r²SCAN DFPT Γ-point phonons, permittivity and Born charges with their ground state (4 atoms, 490 k-points, 5,415-point k-mesh for the density and further k-points of its own for the field's response): 2.0 min on 4 vCPUs (Intel Xeon Platinum 8488C).", "pydefect, finite-size charge corrections, 13 runs: 2 to 3 s each on 4 vCPUs (Intel Xeon), summing to 33 s.", "Its runs, timed or not, include those on the perfect crystal, and the semilocal search for the defect's structures."]}}